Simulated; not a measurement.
{"formula": "KVO(SO4)2", "space_group": "P2_12_12_1", "property": "spin–orbit splittings at the band edges", "method": {"name": "r²SCAN with spin–orbit coupling", "program": "dft", "known_error": "In our tests on 11 semiconductors with no atom heavier than tellurium, r²SCAN's split-off energies were typically 5% under the measured ones (in Carrier and Wei, arXiv:cond-mat/0403409), while its gaps are usually too narrow, and its spin splittings have had only one test against measurement (Sakano et al., arXiv:1205.3005)."}, "notes": ["The bands, and so the gap, were made self-consistent with spin–orbit coupling, with no atom moved.", "The remaining notes are on the crystal's structure and ground state.", "The gap in r²SCAN is typically 20 to 30% too narrow, by our tests."], "caution": "The crystal's structure or ground state is in some doubt; see the notes after the results.", "values": {"r²SCAN_gap_without_the_coupling_eV": 1.95, "r²SCAN_gap_with_the_coupling_eV": 1.95, "valence_top_at": "Γ", "conduction_bottom_at": "Γ", "valence_spin_splitting_meV": 0, "valence_spin_splitting_coefficient_α_eV_Å": "under 0.05", "conduction_spin_splitting_meV": 0, "conduction_spin_splitting_coefficient_α_eV_Å": "under 0.05"}, "structure": {"cell": {"a": 4.942, "b": 8.849, "c": 16.309}, "sites": [["K", "4a", 0.2721, 0.0795, 0.0535], ["V", "4a", 0.2427, 0.8412, 0.8041], ["S", "4a", 0.2513, 0.241, 0.8085], ["S", "4a", 0.2401, 0.623, 0.0737], ["O", "4a", -0.0388, 0.1537, 0.2294], ["O", "4a", 0.03, 0.0803, 0.3884], ["O", "4a", -0.0158, 0.3214, 0.7948], ["O", "4a", 0.0587, 0.4198, 0.6418], ["O", "4a", 0.2403, 0.6731, 0.8312], ["O", "4a", 0.2565, 0.7815, 0.0569], ["O", "4a", 0.2972, 0.2368, 0.8959], ["O", "4a", 0.2558, 0.0981, 0.7653], ["O", "4a", 0.2164, 0.4806, 0.5067]], "relaxed_in": "r²SCAN", "starting_structure": "a measured one from the Crystallography Open Database"}, "ground_state": {"method": "r²SCAN", "program": "dft", "energy_above_hull_meV_per_atom": 0, "magnetic_order": "none"}, "notes_on_the_results": {"notes": ["Without the coupling, neither edge is a threefold level that lies clear of the other bands, so no split-off energy is given.", "Spins at the valence edge: the band's two branches lie within 1 meV of each other. Near Γ they have no splitting that is linear in k, or one with a coefficient under 0.05 eV Å.", "Spins at the conduction edge: the band's two branches lie within 1 meV of each other. Near Γ they have no splitting that is linear in k, or one with a coefficient under 0.05 eV Å. The fit gives about 0.007, which is too small to be resolved here.", "The remaining notes are on the crystal's structure and ground state.", "The crystal's relaxation moved far from the starting structure."]}, "run_times": {"this_property": ["r²SCAN+SOC single point with band energies (52 atoms, 12 k-points, with a search for the band edges over many further k-points): 5.3 min on 16 vCPUs (AMD EPYC)."]}}